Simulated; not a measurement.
{"formula": "Ag2BeSnS4", "space_group": "I-42m", "property": "surface energy and band edges", "of": {"face": "(1 0 3)", "terminations": ["half a plane of Ag, with S at 0.49 Å beneath it as cut", "half a plane of Ag, with S at 0.65 Å beneath it as cut"]}, "method": {"name": "r²SCAN on a slab", "program": "dft"}, "notes": ["The cut leaves half of one plane on each side, and a face that ends in a whole plane can have very different values.", "The cut breaks 7.6 Ag–S (2.55 Å), 1.9 Be–S (2.14 Å) and 1.9 Sn–S (2.43 Å) bonds per nm², for the two new faces together.", "The slab's two sides differ, so its energy and stress are their means, and any pair of numbers is in the order of the terminations.", "The slab is bare and stoichiometric. A learned potential (PET-OMat) chose its cut.", "The values leave out spin–orbit coupling.", "The remaining notes are on the crystal's structure and ground state.", "r²SCAN puts Cu's and Ag's filled d levels too high, so such a compound's gap is typically 0.6 to 1.1 eV too narrow, and can close."], "caution": "Some of these results are doubtful; see the notes after them.", "structure": {"cell": {"a": 5.25, "c": 12.269}, "sites": [["Ag", "4d", 0, 0.5, 0.25], ["Be", "2a", 0, 0, 0], ["Sn", "2b", 0, 0, 0.5], ["S", "8i", 0.2258, 0.2258, 0.108]], "relaxed_in": "r²SCAN", "starting_structure": "a calculated one, made by putting other elements into a structure from the Materials Project or the Crystallography Open Database and relaxing it with the learned potential PET-OMat", "slab": {"atoms": 96, "thickness_A": 19.4, "surface_cell": {"a": 10.32, "b": 10.5, "gamma": 75.3}}}, "values": {"mean_surface_energy_J_per_m2": null, "ionisation_energy_eV": null, "electron_affinity_eV": null}, "ground_state": {"method": "r²SCAN", "program": "dft", "energy_above_hull_meV_per_atom": 36, "magnetic_order": "none"}, "notes_on_the_results": {"notes": ["As cut, the slab has an electric field inside, from a polar cut or from charge that passes between its sides, and it wasn't relaxed. Another termination of this face needn't have one. Such a field tilts a slab's levels, and makes its energy depend on its thickness. So its figures are unreliable, and none is given as a value."], "on_the_method": {"known_error": "None applies, since it gives no value."}}, "run_times": {"this_property": ["The learned potential PET-OMat, first guess at the structure, which DFT may not use (8 atoms): 8 s on 4 vCPUs (AMD EPYC).", "The learned potential PET-OMat, screening and relaxations of candidate slabs, 3 runs (at most 128 atoms): from 74 s (1 face) to 6.9 min (12 faces) on 16 vCPUs (AMD EPYC), summing to 11 min.", "r²SCAN single point, 11 runs: from 14 s (32 atoms, 8 k-points, cell with vacuum) to 5.6 min (96 atoms, 36 k-points, cell with vacuum) on 16 vCPUs (AMD EPYC), summing to 13 min.", "r²SCAN single point, 4 runs: from 24 s (8 atoms, 198 k-points) to 44 s (16 atoms, 99 k-points) on 4 vCPUs (AMD EPYC), summing to 2.2 min.", "r²SCAN single point, 5 runs: from 10 s (8 atoms, 160 k-points) to 85 s (24 atoms, 16 k-points, cell with vacuum) on 4 vCPUs, summing to 3.6 min.", "r²SCAN relaxation in a fixed cell, 2 runs (24 atoms, cell with vacuum): 57 s (25 k-points, 5 steps) and 1.8 min (16 k-points, 7 steps) on 4 vCPUs (Intel Xeon).", "r²SCAN relaxation in a fixed cell, 4 runs (cell with vacuum): from 18 s (32 atoms, 25 k-points, 2 steps) to 61 s (48 atoms, 15 k-points, 7 steps) on 16 vCPUs (AMD EPYC), summing to 2.8 min.", "r²SCAN single point with band energies, 3 runs (cell with vacuum): from 45 s (32 atoms, 36 k-points, bands at 28 k-points) to 74 s (48 atoms, 18 k-points, bands at 22 k-points) on 16 vCPUs (AMD EPYC), summing to 2.8 min.", "r²SCAN single point with band energies, 2 runs (8 atoms, bands at 1 k-point): 6 s (75 k-points) and 9 s (147 k-points) on 4 vCPUs (AMD EPYC).", "HSE06 single point with band energies (8 atoms, 75 k-points, bands at 1 k-point): 13 s on 16 vCPUs (AMD EPYC).", "HSE06 single point, 3 runs (cell with vacuum): from 45 s (24 atoms, 9 k-points) to 1.8 min (32 atoms, 8 k-points) on 16 vCPUs (AMD EPYC), summing to 3.5 min.", "Together these used 9.4 vCPU-hours.", "These runs were for 5 cuts of its faces together."]}}